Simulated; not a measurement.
{"formula": "Y3ScZn8", "space_group": "R3m", "property": "relaxed structure and formation energy", "method": {"name": "r²SCAN", "program": "dft", "known_error": "On alloys and other crystals with few anions or none in our tests, it missed measured formation enthalpies by 0.05 eV per atom and volumes by 1.5% on average. Its competing phases and elements may have used any of our builds. Put on one zero, their energies agreed within 0.13 meV per atom in nine of ten, but about one magnetic run in fifty ended in another state."}, "notes": ["A learned potential took the relaxation's first steps, and DFT finished it. No distortion of lower symmetry was looked for, except any that an order of spins or orbitals brings, so the crystal may be unstable against one.", "The hull is built from a list of measured and predicted phases of these elements, in the same method. Most of those were relaxed by a learned potential and then loosely by DFT, which in a few left the potential's cell as it was.", "In our tests the cohesive energies of 22 transition metals missed by 0.4 eV per atom on average, and a compound carries its elements' errors in proportion.", "The states at the Fermi level are averaged over about 0.1 eV.", "A label such as Y1 counts that element's sites, in the structure's order.", "The formation energy is relative to hcp Y (ferromagnetic in r²SCAN, unlike the real metal; the moments lower that metal by about 40 meV per Y atom), hcp Sc (ferromagnetic in r²SCAN, unlike the real metal; the moments lower that metal by about 40 meV per Sc atom) and hcp Zn.", "Our list of phases has no other structure of this formula, so none was compared."], "values": {"formation_energy_eV_per_atom": -0.375, "energy_above_hull_meV_per_atom": 71, "cohesive_energy_eV_per_atom": 2.72, "band_gap_eV": 0.0, "states_at_fermi_level_per_eV_per_atom": 0.58, "unenhanced_sommerfeld_coefficient_mJ_per_K2_per_mol_of_atoms": 1.37, "density_g_per_cm3": 6.32, "volume_Å3_per_atom": 18.27, "magnetic_order": "none", "dimensions_of_bonding": 3, "is_polar": true, "nearest_neighbours_Å": {"Zn–Zn": 2.66, "Y–Zn": 3.07, "Sc–Zn": 3.08}, "neighbours": {"Y1": "12 Zn (3 at 3.07, 3 at 3.14 and 6 at 3.16 Å), 3 Sc at 3.26 Å and 1 Y at 3.31 Å", "Y2": "12 Zn (6 at 3.15, 3 at 3.16 and 3 at 3.21 Å) and 4 Y (1 at 3.31 and 3 at 3.33 Å)", "Y3": "12 Zn (6 at 3.13, 3 at 3.16 and 3 at 3.25 Å), 1 Sc at 3.26 Å and 3 Y at 3.33 Å", "Sc": "12 Zn (3 at 3.08, 3 at 3.14 and 6 at 3.16 Å) and 4 Y at 3.26 Å", "Zn1": "6 Zn (3 at 2.66 and 3 at 2.67 Å), 3 Y at 3.14 Å and 3 Sc at 3.14 Å [icosahedron]", "Zn2": "6 Zn at 2.71 Å and 6 Y at 3.16 Å [icosahedron]", "Zn3": "6 Zn at 2.66 to 2.71 Å, 4 Y (1 at 3.07, 2 at 3.13 and 1 at 3.21 Å) and 2 Sc at 3.16 Å [icosahedron]", "Zn4": "6 Zn (3 at 2.67, 2 at 2.70 and 1 at 2.71 Å), 1 Sc at 3.08 Å and 5 Y (2 at 3.15, 2 at 3.16 and 1 at 3.25 Å) [icosahedron]"}, "lowest_mixture_of_other_formulas": [{"formula": "YZn2", "space_group": "Imma", "share_of_atoms": 0.5, "formation_energy_eV_per_atom": -0.453, "structure_is_by_analogy": true}, {"formula": "YScZn4", "space_group": "P6/mmm", "share_of_atoms": 0.5, "formation_energy_eV_per_atom": -0.439, "structure_is_by_analogy": true}], "energy_above_that_mixture_meV_per_atom": 71}, "structure": {"cell": {"a": 5.372, "c": 26.313}, "sites": [["Y", "3a", 0, 0, 0], ["Y", "3a", 0, 0, 0.1258], ["Y", "3a", 0, 0, 0.5048], ["Sc", "3a", 0, 0, 0.6287], ["Zn", "3a", 0, 0, 0.3144], ["Zn", "3a", 0, 0, 0.8147], ["Zn", "9b", 0.1665, 0.8335, 0.8991], ["Zn", "9b", 0.1677, 0.8323, 0.3967]], "relaxed_in": "r²SCAN", "before_relaxation": {"source": "a calculated one from the Alexandria database", "space_group": "R3m", "cell": {"a": 5.429, "c": 26.49}, "sites": [["Y", "3a", 0, 0, 0], ["Y", "3a", 0, 0, 0.1254], ["Y", "3a", 0, 0, 0.5041], ["Sc", "3a", 0, 0, 0.6279], ["Zn", "3a", 0, 0, 0.314], ["Zn", "3a", 0, 0, 0.8141], ["Zn", "9b", 0.1664, 0.8336, 0.8985], ["Zn", "9b", 0.1677, 0.8323, 0.3963]]}}, "notes_on_the_results": {"notes": ["No lower state came from starting with parallel or opposed spins."]}, "run_times": {"relaxation_and_ground_state": ["The learned potential PET-MAD, first guess at the structure, which DFT may not use (12 atoms): 14 s on 4 vCPUs (AMD EPYC).", "r²SCAN single point, 7 runs (12 atoms): from 14 s (196 k-points, light settings) to 33 s (196 k-points, spin-polarised, light settings) on 4 vCPUs (AMD EPYC), summing to 2.6 min.", "r²SCAN single point, 3 runs (24 atoms, spin-polarised, light settings): from 23 s (98 k-points) to 38 s (100 k-points) on 16 vCPUs (AMD EPYC), summing to 97 s.", "r²SCAN relaxation (12 atoms, 196 k-points, 4 steps): 10 s on 16 vCPUs (AMD EPYC).", "r²SCAN single point with band energies (12 atoms, 242 k-points, bands at 98 k-points): 13 s on 16 vCPUs (AMD EPYC).", "Together these used 43 vCPU-minutes."]}}